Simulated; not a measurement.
{"formula": "RbLiUTe3", "space_group": "Cmcm", "property": "a calculation that gave no result", "of": {"calculation": "a fit to the energies of spin orders", "settings": {"transition": "Néel"}}, "method": {"name": "a fit to the energies of spin orders, for the crystal as relaxed in r²SCAN+rVV10", "program": "The DFT code for the ground state"}, "notes": ["The remaining notes are on the crystal's structure and ground state.", "A partly filled 5f shell has several states in r²SCAN, and a calculation can end in one that is up to 0.1 eV per atom above the lowest, with another gap and another ranking of the magnetic orders.", "The ground state's moments on uranium are the spins alone, without the orbital moments that spin–orbit coupling brings. The real moments on uranium, and their order, may be quite different, or they may vanish.", "With moments on an open 5f shell, the gap in r²SCAN+rVV10 was typically one to two thirds of HSE06's in our tests, both without spin–orbit coupling, which may narrow them.", "With spin–orbit coupling a gap in r²SCAN+rVV10 is usually too narrow, so it needn't be nearer the real one than the gap without.", "r²SCAN+rVV10 can choose the wrong magnetic order, or give one to a crystal that really has none."], "caution": "The crystal's structure or ground state is in some doubt; see the notes after the results.", "structure": {"cell": {"a": 4.528, "b": 15.395, "c": 11.727}, "sites": [["Rb", "4c", 0, 0.255, 0.25], ["Li", "4c", 0, 0.5389, 0.25], ["U", "4a", 0, 0, 0], ["Te", "4c", 0, 0.9405, 0.25], ["Te", "8f", 0, 0.37, 0.5493]], "relaxed_in": "r²SCAN+rVV10", "starting_structure": "a calculated one from the Open Quantum Materials Database"}, "ground_state": {"method": "r²SCAN+rVV10", "program": "dft", "energy_above_hull_meV_per_atom": 5, "magnetic_order": "antiferromagnetic"}, "notes_on_the_results": {"notes": ["The script that sets up and analyses its runs stopped with an error, which tells nothing about the crystal or the program.", "The remaining notes are on the crystal's structure and ground state.", "The ground state's band edges weren't searched for again with spin–orbit coupling, so its gap with that may be too wide."]}, "run_times": {"this_calculation": ["r²SCAN+rVV10 single point, 12 runs (spin-polarised): from 23 s (24 atoms, 24 k-points) to 87 s (24 atoms, 32 k-points) on 16 vCPUs, summing to 8.9 min.", "UppASD, classical Heisenberg Monte Carlo temperature scan with the model's ground state, unfinished (4 spins and 8 couplings per cell, supercells of some thousands of spins): 54 s on 16 vCPUs (AMD EPYC).", "Together these used 2.6 vCPU-hours."]}}